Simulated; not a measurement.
{"formula": "Cu3Ag", "space_group": "Pmma", "property": "optical response and colour of a metal", "method": {"name": "r²SCAN", "program": "dft", "known_error": "In our tests on 21 metals, its reflectance near 633 nm missed the measured one by 4 percentage points in the median, but by 19 to 28 in copper, TiN and AuAl₂, and in an earlier test by 38 in VN."}, "notes": ["The spectrum is that of independent particles, without local fields or spin–orbit coupling. The free electrons' damping isn't calculated, but taken as 0.1 eV. The transitions between bands are smeared by 0.1 eV, and their lifetimes, which would smooth peaks and dips, are left out.", "A reflectance is a flat surface's at normal incidence, and the colour is that of its mirror reflection in daylight. They and ε are means over polarisations. The film is free-standing and has that mean ε, and the sunlight is AM1.5G. The sphere is far smaller than the wavelength, and a value for a range is a mean over photon energy.", "r²SCAN puts the filled d bands of Cu and Ag too high, so any transitions from them begin too low, in a true metal by some tenths of an eV.", "The lowest plasmon is taken as the first energy at which ε₁ rises through zero with an ε₂ under 2, or under 5 if that zero is sharp."], "caution": "The crystal's structure or ground state is in some doubt; see the notes after the results.", "values": {"unscreened_plasma_energy_of_free_electrons_eV": 8.66, "least_unscreened_plasma_energy_over_polarisations_eV": 8.37, "polarisation_of_plasmon_and_onset": "none, as they are those of the mean ε", "lowest_plasmon_eV": null, "interband_onset_eV": null, "reflectance_percent": {"450 nm": 56, "550 nm": 67, "633 nm": 76, "650 nm": 79}, "permittivity_at_633_nm": {"ε1": -11, "ε2": 6.2}, "interband_ε2": {"0.5 eV": 23, "0.75 eV": 5.6, "1 eV": 2.2, "1.25 eV": 1.0, "1.5 eV": 0.58, "2 eV": 5.7, "3 eV": 6.0, "5 eV": 5.2}, "plasmonic_quality_−ε1/ε2_at_633_nm": 1.7, "colour_CIELAB": {"L*": 86, "a*": 2, "b*": 10, "C*": 10}, "sunlight_absorbed_by_an_opaque_piece_percent": 18, "daylight_through_a_10_nm_film_percent": 44, "width_of_hyperbolic_range_eV": 0.0, "absorption_of_a_small_sphere_in_water_um2_per_um3": {"400 to 700 nm": 31, "700 to 1350 nm": 0.78}, "mean_interband_ε2_from_800_to_2500_nm": 4.4}, "structure": {"cell": {"a": 3.748, "b": 3.706, "c": 7.451}, "sites": [["Cu", "2e", 0.25, 0, 0.1118], ["Cu", "2e", 0.25, 0, 0.642], ["Cu", "2f", 0.25, 0.5, 0.8871], ["Ag", "2f", 0.25, 0.5, 0.3646]], "relaxed_in": "r²SCAN", "starting_structure": "a calculated one from the Open Quantum Materials Database"}, "ground_state": {"method": "r²SCAN", "program": "dft", "energy_above_hull_meV_per_atom": 88, "magnetic_order": "none"}, "notes_on_the_results": {"notes": ["The free electrons' plasma energy is 8.66 eV (8.7 along a, 8.9 along b and 8.4 along c). The mean ε₁ first rises through zero at 8.72 eV, but with an ε₂ of 2.1 that is too damped to count as a plasmon. With such a loss a zero counts only if its width is under a fifth of its energy, and this one's width is 8.28 eV. The mean ε has no plasmon up to 23 eV.", "Up to 8 eV, the mean ε₂ of the transitions between bands has local peaks of 6.5 at 2.3 eV and 6.6 at 4.4 eV. It is already over 1 at 0.3 eV, the lowest energy that is looked at, so no onset is given. But it falls under 1 higher up. Counting only energies below 5 eV, it stays there longest from 1.27 eV, and that stretch ends at 1.70 eV.", "The absorption of a small sphere of it in water has no strong, clear peak between 0.5 and 5 eV, but rises to 96 μm² per μm³ by 5 eV. The sphere's plasmon needs ε₁ near −3.5 and a small ε₂.", "The remaining notes are on the crystal's structure and ground state.", "Another structure of this formula, one from OQMD in space group P4/nmm, lies 31 meV per atom below the crystal."]}, "run_times": {"this_property": ["r²SCAN single point with independent-particle optics (8 atoms, 512 k-points, 114 bands, k·p interpolation between the k-points): 2.6 min on 4 vCPUs (AMD EPYC)."]}}